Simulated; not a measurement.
{"material": "amorphous Be₀.₆La₀.₄O₁.₂ on 4H-SiC", "family": "amorphous insulators on GaN and silicon carbide", "design": {"channel": "4H-SiC", "host": "Be", "guest": "La", "share": 0.4, "nitrogen": 0}, "what": "one periodic stack of amorphous Be₀.₆La₀.₄O₁.₂ and 4H-SiC(0001), with two interfaces", "formula": "Be30La20C120H24O72Si120", "method": "Quenched from the melt with the learned potential PET-MAD, and partly relaxed in r²SCAN with the channel's inner planes held. The barriers use this stack's line-up, HSE06 edges for the channel, and dielectric-dependent PBE0 edges for the vibrating glass. The channel is two mirrored halves, whose backs are capped with hydrogen and face each other across a gap.", "check_against_measurements": {"summary": "Barriers for holes were compared with 18 photoemission values from three groups, mostly of simple oxides on GaN. A change of insulator within one group's values was 0.63 eV off, against 1.03 eV for predicting no change, but among the metal oxides alone it was hardly better than predicting no change. Barriers for electrons failed the same check (1.6 eV off, no better than no change), and oxynitrides, the interface's own dipole and the other properties are unchecked.", "properties": {"barrier for holes": {"bar": "missed, with an error in a change of 0.63 eV, where 0.5 was allowed and predicting no change gives 1.03", "least_change_taken_as_resolved": "0.65 eV"}}, "failed": {"barrier for electrons": "an error in a change of 1.63 eV, against a bar of 0.50 and 1.60 for predicting no change"}}, "known_limit": "Against 12 measured cases on GaN and SiC, ten of this method's conduction edges were within about 0.8 eV, as often high as low. MgO's was about 3 eV too low, and that of an oxide of Al and Ti 1.5 eV too high. So a change in the barrier for electrons between insulators was no better than predicting none.", "caveats": ["By our own rule, a cell is partly crystallised if its cations' strongest Bragg peak is over half a perfect crystal's. Glassy ones have 0.15 to 0.4 of it, and some lie between.", "The hybrid's gaps of these glasses can miss those of real films by about 2 eV either way. Silica's is 9.9 eV against a measured 8.9 (Afanas'ev and Stesmans, 2000), and MgO's barriers on GaN are 2.3 eV for holes and 0.1 for electrons, against a measured 1.2 and 2.8 (Supardan and colleagues, 2019)."], "quench_ps": 13.8, "partly_crystallised": false, "strongest_bragg_peak_of_the_cations": 0.177, "barriers_ev": {"electrons": 1.385, "holes": 1.625}, "r2scan_gap_at_one_k_point_ev": 2.7, "largest_force_left_ev_angstrom": 0.07, "structure_from_learned_potential": {"lattice_angstrom": [[9.228, 5.328, 0.0], [-9.228, 5.328, 0.0], [0.0, 0.0, 44.916]], "sites_fractional": [["Si", 0.9969, 0.4985, 0.6091], ["Si", 0.1729, 0.8403, 0.6093], ["Si", 0.9959, 0.0068, 0.6102], ["Si", 0.1629, 0.3335, 0.6094], ["Si", 0.3231, 0.6632, 0.6119], ["Si", 0.3323, 0.1683, 0.6091], ["Si", 0.5019, 0.5043, 0.6113], ["Si", 0.6654, 0.831, 0.6105], ["Si", 0.5006, 0.0067, 0.6089], ["Si", 0.6701, 0.335, 0.6101], ["Si", 0.8369, 0.6683, 0.6097], ["Si", 0.8255, 0.1615, 0.6091], ["C", 0.163, 0.6676, 0.596], ["C", 0.3346, 0.004, 0.5944], ["C", 0.1654, 0.1689, 0.5961], ["C", 0.3319, 0.5014, 0.5974], ["C", 0.4957, 0.8319, 0.5986], ["C", 0.5017, 0.3367, 0.5975], ["C", 0.6682, 0.6676, 0.5964], ["C", 0.828, 0.9974, 0.5952], ["C", 0.666, 0.1693, 0.5947], ["C", 0.8331, 0.5009, 0.5954], ["C", 0.0025, 0.8398, 0.5977], ["C", 0.9957, 0.3308, 0.596], ["Si", 0.1662, 0.6669, 0.554], ["Si", 0.3336, 0.0007, 0.5533], ["Si", 0.1663, 0.1669, 0.5539], ["Si", 0.3332, 0.5006, 0.5545], ["Si", 0.4989, 0.8326, 0.5548], ["Si", 0.5006, 0.3342, 0.5545], ["Si", 0.6669, 0.6667, 0.5542], ["Si", 0.8322, 0.9992, 0.5537], ["Si", 0.6666, 0.1673, 0.5534], ["Si", 0.8331, 0.4999, 0.5537], ["Si", 0.0004, 0.8347, 0.5545], ["Si", 0.999, 0.3327, 0.5539], ["C", 0.1667, 0.5, 0.5402], ["C", 0.3333, 0.8333, 0.5402], ["C", 0.1667, 1.0, 0.5402], ["C", 0.3333, 0.3333, 0.5402], ["C", 0.5, 0.6667, 0.5402], ["C", 0.5, 0.1667, 0.5402], ["C", 0.6667, 0.5, 0.5402], ["C", 0.8333, 0.8333, 0.5402], ["C", 0.6667, 1.0, 0.5402], ["C", 0.8333, 0.3333, 0.5402], ["C", 0.0, 0.6667, 0.5402], ["C", 0.0, 0.1667, 0.5402], ["Si", 0.1667, 0.5, 0.498], ["Si", 0.3333, 0.8333, 0.498], ["Si", 0.1667, 1.0, 0.498], ["Si", 0.3333, 0.3333, 0.498], ["Si", 0.5, 0.6667, 0.498], ["Si", 0.5, 0.1667, 0.498], ["Si", 0.6667, 0.5, 0.498], ["Si", 0.8333, 0.8333, 0.498], ["Si", 0.6667, 1.0, 0.498], ["Si", 0.8333, 0.3333, 0.498], ["Si", 0.0, 0.6667, 0.498], ["Si", 0.0, 0.1667, 0.498], ["C", 0.1667, 0.6667, 0.484], ["C", 0.3333, 0.0, 0.484], ["C", 0.1667, 0.1667, 0.484], ["C", 0.3333, 0.5, 0.484], ["C", 0.5, 0.8333, 0.484], ["C", 0.5, 0.3333, 0.484], ["C", 0.6667, 0.6667, 0.484], ["C", 0.8333, 0.0, 0.484], ["C", 0.6667, 0.1667, 0.484], ["C", 0.8333, 0.5, 0.484], ["C", 0.0, 0.8333, 0.484], ["C", 0.0, 0.3333, 0.484], ["Si", 0.1667, 0.6667, 0.4419], ["Si", 0.3333, 0.0, 0.4419], ["Si", 0.1667, 0.1667, 0.4419], ["Si", 0.3333, 0.5, 0.4419], ["Si", 0.5, 0.8333, 0.4419], ["Si", 0.5, 0.3333, 0.4419], ["Si", 0.6667, 0.6667, 0.4419], ["Si", 0.8333, 0.0, 0.4419], ["Si", 0.6667, 0.1667, 0.4419], ["Si", 0.8333, 0.5, 0.4419], ["Si", 0.0, 0.8333, 0.4419], ["Si", 0.0, 0.3333, 0.4419], ["C", 1.0, 0.5, 0.4281], ["C", 0.1667, 0.8333, 0.4281], ["C", 0.0, 0.0, 0.4281], ["C", 0.1667, 0.3333, 0.4281], ["C", 0.3333, 0.6667, 0.4281], ["C", 0.3333, 0.1667, 0.4281], ["C", 0.5, 0.5, 0.4281], ["C", 0.6667, 0.8333, 0.4281], ["C", 0.5, 1.0, 0.4281], ["C", 0.6667, 0.3333, 0.4281], ["C", 0.8333, 0.6667, 0.4281], ["C", 0.8333, 0.1667, 0.4281], ["Si", 1.0, 0.5, 0.3859], ["Si", 0.1667, 0.8333, 0.3859], ["Si", 0.0, 0.0, 0.3859], ["Si", 0.1667, 0.3333, 0.3859], ["Si", 0.3333, 0.6667, 0.3859], ["Si", 0.3333, 0.1667, 0.3859], ["Si", 0.5, 0.5, 0.3859], ["Si", 0.6667, 0.8333, 0.3859], ["Si", 0.5, 1.0, 0.3859], ["Si", 0.6667, 0.3333, 0.3859], ["Si", 0.8333, 0.6667, 0.3859], ["Si", 0.8333, 0.1667, 0.3859], ["C", 0.1667, 0.6667, 0.3719], ["C", 0.3333, 0.0, 0.3719], ["C", 0.1667, 0.1667, 0.3719], ["C", 0.3333, 0.5, 0.3719], ["C", 0.5, 0.8333, 0.3719], ["C", 0.5, 0.3333, 0.3719], ["C", 0.6667, 0.6667, 0.3719], ["C", 0.8333, 0.0, 0.3719], ["C", 0.6667, 0.1667, 0.3719], ["C", 0.8333, 0.5, 0.3719], ["C", 0.0, 0.8333, 0.3719], ["C", 0.0, 0.3333, 0.3719], ["H", 0.1667, 0.6667, 0.348], ["H", 0.3333, 0.0, 0.348], ["H", 0.1667, 0.1667, 0.348], ["H", 0.3333, 0.5, 0.348], ["H", 0.5, 0.8333, 0.348], ["H", 0.5, 0.3333, 0.348], ["H", 0.6667, 0.6667, 0.348], ["H", 0.8333, 0.0, 0.348], ["H", 0.6667, 0.1667, 0.348], ["H", 0.8333, 0.5, 0.348], ["H", 0.0, 0.8333, 0.348], ["H", 0.0, 0.3333, 0.348], ["Si", 0.0052, 0.5011, 0.0007], ["Si", 0.1726, 0.8342, 0.0019], ["Si", 0.0037, 0.9935, 0.9978], ["Si", 0.1669, 0.3316, 0.0005], ["Si", 0.3435, 0.6712, 0.0008], ["Si", 0.3395, 0.1634, 0.9988], ["Si", 0.4975, 0.491, 0.9994], ["Si", 0.6704, 0.8362, 0.9993], ["Si", 0.5018, 0.9999, 0.0011], ["Si", 0.675, 0.338, 0.9998], ["Si", 0.8407, 0.6655, 0.9997], ["Si", 0.8369, 0.1665, 0.999], ["C", 0.1732, 0.6669, 0.014], ["C", 0.3373, 0.0001, 0.0151], ["C", 0.1706, 0.1641, 0.0123], ["C", 0.3351, 0.4993, 0.0136], ["C", 0.5065, 0.8365, 0.0151], ["C", 0.504, 0.3299, 0.0137], ["C", 0.6689, 0.6649, 0.0115], ["C", 0.839, 0.0, 0.0127], ["C", 0.6703, 0.1673, 0.0128], ["C", 0.8387, 0.5012, 0.0149], ["C", 0.0035, 0.8315, 0.0145], ["C", 0.0013, 0.3327, 0.0143], ["Si", 0.1677, 0.6665, 0.0563], ["Si", 0.334, 0.0005, 0.0566], ["Si", 0.1672, 0.1657, 0.0553], ["Si", 0.3335, 0.4998, 0.056], ["Si", 0.5012, 0.834, 0.0566], ["Si", 0.5005, 0.3325, 0.0559], ["Si", 0.667, 0.6664, 0.0552], ["Si", 0.8346, 0.0001, 0.0554], ["Si", 0.6674, 0.1669, 0.0557], ["Si", 0.8341, 0.5003, 0.0564], ["Si", 0.0002, 0.8332, 0.0562], ["Si", 0.9998, 0.333, 0.0561], ["C", 0.1667, 0.5, 0.07], ["C", 0.3333, 0.8333, 0.07], ["C", 0.1667, 1.0, 0.07], ["C", 0.3333, 0.3333, 0.07], ["C", 0.5, 0.6667, 0.07], ["C", 0.5, 0.1667, 0.07], ["C", 0.6667, 0.5, 0.07], ["C", 0.8333, 0.8333, 0.07], ["C", 0.6667, 1.0, 0.07], ["C", 0.8333, 0.3333, 0.07], ["C", 0.0, 0.6667, 0.07], ["C", 0.0, 0.1667, 0.07], ["Si", 0.1667, 0.5, 0.1121], ["Si", 0.3333, 0.8333, 0.1121], ["Si", 0.1667, 1.0, 0.1121], ["Si", 0.3333, 0.3333, 0.1121], ["Si", 0.5, 0.6667, 0.1121], ["Si", 0.5, 0.1667, 0.1121], ["Si", 0.6667, 0.5, 0.1121], ["Si", 0.8333, 0.8333, 0.1121], ["Si", 0.6667, 1.0, 0.1121], ["Si", 0.8333, 0.3333, 0.1121], ["Si", 0.0, 0.6667, 0.1121], ["Si", 0.0, 0.1667, 0.1121], ["C", 0.1667, 0.6667, 0.1262], ["C", 0.3333, 0.0, 0.1262], ["C", 0.1667, 0.1667, 0.1262], ["C", 0.3333, 0.5, 0.1262], ["C", 0.5, 0.8333, 0.1262], ["C", 0.5, 0.3333, 0.1262], ["C", 0.6667, 0.6667, 0.1262], ["C", 0.8333, 0.0, 0.1262], ["C", 0.6667, 0.1667, 0.1262], ["C", 0.8333, 0.5, 0.1262], ["C", 0.0, 0.8333, 0.1262], ["C", 0.0, 0.3333, 0.1262], ["Si", 0.1667, 0.6667, 0.1682], ["Si", 0.3333, 0.0, 0.1682], ["Si", 0.1667, 0.1667, 0.1682], ["Si", 0.3333, 0.5, 0.1682], ["Si", 0.5, 0.8333, 0.1682], ["Si", 0.5, 0.3333, 0.1682], ["Si", 0.6667, 0.6667, 0.1682], ["Si", 0.8333, 0.0, 0.1682], ["Si", 0.6667, 0.1667, 0.1682], ["Si", 0.8333, 0.5, 0.1682], ["Si", 0.0, 0.8333, 0.1682], ["Si", 0.0, 0.3333, 0.1682], ["C", 1.0, 0.5, 0.1821], ["C", 0.1667, 0.8333, 0.1821], ["C", 0.0, 0.0, 0.1821], ["C", 0.1667, 0.3333, 0.1821], ["C", 0.3333, 0.6667, 0.1821], ["C", 0.3333, 0.1667, 0.1821], ["C", 0.5, 0.5, 0.1821], ["C", 0.6667, 0.8333, 0.1821], ["C", 0.5, 1.0, 0.1821], ["C", 0.6667, 0.3333, 0.1821], ["C", 0.8333, 0.6667, 0.1821], ["C", 0.8333, 0.1667, 0.1821], ["Si", 1.0, 0.5, 0.2242], ["Si", 0.1667, 0.8333, 0.2242], ["Si", 0.0, 0.0, 0.2242], ["Si", 0.1667, 0.3333, 0.2242], ["Si", 0.3333, 0.6667, 0.2242], ["Si", 0.3333, 0.1667, 0.2242], ["Si", 0.5, 0.5, 0.2242], ["Si", 0.6667, 0.8333, 0.2242], ["Si", 0.5, 1.0, 0.2242], ["Si", 0.6667, 0.3333, 0.2242], ["Si", 0.8333, 0.6667, 0.2242], ["Si", 0.8333, 0.1667, 0.2242], ["C", 0.1667, 0.6667, 0.2383], ["C", 0.3333, 0.0, 0.2383], ["C", 0.1667, 0.1667, 0.2383], ["C", 0.3333, 0.5, 0.2383], ["C", 0.5, 0.8333, 0.2383], ["C", 0.5, 0.3333, 0.2383], ["C", 0.6667, 0.6667, 0.2383], ["C", 0.8333, 0.0, 0.2383], ["C", 0.6667, 0.1667, 0.2383], ["C", 0.8333, 0.5, 0.2383], ["C", 0.0, 0.8333, 0.2383], ["C", 0.0, 0.3333, 0.2383], ["H", 0.1667, 0.6667, 0.2621], ["H", 0.3333, 0.0, 0.2621], ["H", 0.1667, 0.1667, 0.2621], ["H", 0.3333, 0.5, 0.2621], ["H", 0.5, 0.8333, 0.2621], ["H", 0.5, 0.3333, 0.2621], ["H", 0.6667, 0.6667, 0.2621], ["H", 0.8333, 0.0, 0.2621], ["H", 0.6667, 0.1667, 0.2621], ["H", 0.8333, 0.5, 0.2621], ["H", 0.0, 0.8333, 0.2621], ["H", 0.0, 0.3333, 0.2621], ["O", 0.5208, 0.3904, 0.8986], ["O", 0.9927, 0.4904, 0.6461], ["Be", 0.376, 0.7191, 0.8113], ["O", 0.9499, 0.2187, 0.837], ["O", 0.8488, 0.6507, 0.6456], ["La", 0.4351, 0.3292, 0.7731], ["Be", 0.6937, 0.5119, 0.8074], ["O", 0.8993, 0.2526, 0.7301], ["O", 0.8127, 0.4611, 0.7942], ["O", 0.6644, 0.1502, 0.695], ["Be", 0.1748, 0.9307, 0.904], ["O", 0.0081, 0.0264, 0.742], ["O", 0.1809, 0.8466, 0.9651], ["O", 0.559, 0.3629, 0.8216], ["Be", 0.3476, 0.9784, 0.8028], ["La", 0.5663, 0.9736, 0.7693], ["Be", 0.9121, 0.9651, 0.7695], ["Be", 0.8055, 0.9914, 0.6611], ["O", 0.0034, 0.509, 0.9641], ["O", 0.3269, 0.1558, 0.6453], ["O", 0.2829, 0.6441, 0.6485], ["O", 0.6541, 0.8468, 0.9628], ["O", 0.1122, 0.576, 0.7581], ["O", 0.0441, 0.7975, 0.9174], ["O", 0.2018, 0.6376, 0.8761], ["O", 0.0931, 0.7705, 0.8498], ["Be", 0.0124, 0.8222, 0.9506], ["O", 0.2435, 0.8608, 0.7761], ["La", 0.2678, 0.2692, 0.9224], ["O", 0.9391, 0.8438, 0.6966], ["La", 0.1683, 0.9026, 0.7265], ["O", 0.3915, 0.7091, 0.7747], ["La", 0.1087, 0.1243, 0.8352], ["O", 0.1106, 0.1668, 0.6962], ["Be", 0.844, 0.4926, 0.6597], ["O", 0.9783, 0.0347, 0.6459], ["La", 0.3202, 0.6415, 0.7202], ["O", 0.7038, 0.3655, 0.9636], ["O", 0.4868, 0.1339, 0.7882], ["La", 0.4281, 0.3063, 0.6926], ["O", 0.5943, 0.4202, 0.7297], ["Be", 0.1182, 0.634, 0.8462], ["O", 0.9522, 0.4904, 0.8451], ["La", 0.4397, 0.4551, 0.8521], ["Be", 0.335, 0.9909, 0.9503], ["Be", 0.1516, 0.1802, 0.7326], ["O", 0.2959, 0.1732, 0.7354], ["La", 0.0976, 0.3936, 0.7895], ["O", 0.7359, 0.7567, 0.8927], ["O", 0.6967, 0.3346, 0.6471], ["La", 0.6321, 0.2601, 0.9162], ["O", 0.1497, 0.0091, 0.8782], ["O", 0.4676, 0.9126, 0.7251], ["La", 0.9966, 0.7241, 0.7988], ["La", 0.789, 0.9854, 0.9094], ["O", 0.4579, 0.6776, 0.8365], ["O", 0.2724, 0.0241, 0.827], ["O", 0.3705, 0.6986, 0.9645], ["Be", 0.5042, 0.0342, 0.703], ["O", 0.5053, 0.039, 0.645], ["O", 0.2211, 0.305, 0.8704], ["O", 0.8219, 0.0151, 0.6953], ["La", 0.8727, 0.6488, 0.8809], ["Be", 0.5724, 0.6693, 0.6657], ["La", 0.7038, 0.8027, 0.8188], ["Be", 0.5114, 0.8572, 0.9513], ["Be", 0.9559, 0.9995, 0.7062], ["O", 0.7914, 0.1314, 0.6453], ["O", 0.3477, 0.1425, 0.9622], ["O", 0.329, 0.9726, 0.9148], ["O", 0.4372, 0.896, 0.816], ["O", 0.7753, 0.6386, 0.8323], ["O", 0.5209, 0.8465, 0.916], ["La", 0.0332, 0.3693, 0.8801], ["Be", 0.0636, 0.3241, 0.7191], ["O", 0.8677, 0.6647, 0.9629], ["O", 0.4848, 0.9869, 0.9638], ["O", 0.533, 0.6462, 0.6984], ["O", 0.7694, 0.1885, 0.8868], ["O", 0.0144, 0.1995, 0.9167], ["La", 0.8577, 0.4583, 0.7362], ["Be", 0.7723, 0.1435, 0.8501], ["O", 0.9584, 0.9347, 0.8003], ["O", 0.2662, 0.3389, 0.808], ["O", 0.0009, 0.9635, 0.9617], ["O", 0.7435, 0.8983, 0.7678], ["Be", 0.8591, 0.5044, 0.9505], ["O", 0.8553, 0.5545, 0.6916], ["Be", 0.6674, 0.1661, 0.6597], ["O", 0.8465, 0.1705, 0.9623], ["Be", 0.7964, 0.1363, 0.7074], ["O", 0.1456, 0.33, 0.6463], ["O", 0.6972, 0.9681, 0.8543], ["O", 0.2129, 0.8601, 0.6454], ["Be", 0.2212, 0.74, 0.6642], ["O", 0.6295, 0.5817, 0.7838], ["O", 0.176, 0.337, 0.7444], ["Be", 0.8256, 0.3908, 0.8243], ["Be", 0.1851, 0.9321, 0.8528], ["La", 0.1957, 0.6592, 0.9283], ["O", 0.1194, 0.4446, 0.6957], ["La", 0.5441, 0.6236, 0.9271], ["Be", 0.1196, 0.4603, 0.6623], ["O", 0.3806, 0.0593, 0.6919], ["O", 0.5112, 0.5229, 0.6475], ["O", 0.1466, 0.3205, 0.9643], ["O", 0.3062, 0.5058, 0.9139], ["Be", 0.8959, 0.7073, 0.679], ["Be", 0.5782, 0.2287, 0.8152], ["Be", 0.086, 0.1789, 0.6636], ["La", 0.4446, 0.8603, 0.8672], ["Be", 0.2353, 0.7049, 0.7778], ["O", 0.927, 0.7021, 0.7499], ["Be", 0.3516, 0.0266, 0.6581], ["Be", 0.9981, 0.237, 0.9488], ["O", 0.1971, 0.6344, 0.8138], ["La", 0.7114, 0.6917, 0.7354], ["O", 0.8574, 0.4732, 0.9154], ["O", 0.4735, 0.46, 0.964], ["O", 0.1975, 0.7398, 0.6967], ["O", 0.6753, 0.8272, 0.6477], ["O", 0.7084, 0.2259, 0.8295]]}, "structure_after_r2scan": {"lattice_angstrom": [[9.228, 5.328, 0.0], [-9.228, 5.328, 0.0], [0.0, 0.0, 44.916]], "sites_fractional": [["Si", 0.9957, 0.4976, 0.6092], ["Si", 0.1706, 0.8394, 0.6094], ["Si", 0.9934, 0.0042, 0.61], ["Si", 0.1605, 0.3327, 0.6101], ["Si", 0.3259, 0.6671, 0.6122], ["Si", 0.3303, 0.1674, 0.6092], ["Si", 0.4998, 0.503, 0.6114], ["Si", 0.6633, 0.8301, 0.6106], ["Si", 0.4988, 0.0056, 0.6089], ["Si", 0.6677, 0.3336, 0.6099], ["Si", 0.8348, 0.6667, 0.6096], ["Si", 0.8236, 0.1604, 0.6091], ["C", 0.1623, 0.667, 0.5963], ["C", 0.3328, 0.0031, 0.5945], ["C", 0.1635, 0.1683, 0.5963], ["C", 0.33, 0.5011, 0.5978], ["C", 0.4963, 0.8331, 0.5979], ["C", 0.4997, 0.3356, 0.5974], ["C", 0.6666, 0.6667, 0.5964], ["C", 0.8265, 0.9966, 0.5952], ["C", 0.6645, 0.1684, 0.5946], ["C", 0.8318, 0.4998, 0.5953], ["C", 0.0004, 0.8381, 0.5975], ["C", 0.9943, 0.3302, 0.5961], ["Si", 0.166, 0.6667, 0.5542], ["Si", 0.3334, 0.0005, 0.5534], ["Si", 0.166, 0.1669, 0.5541], ["Si", 0.3327, 0.5003, 0.5549], ["Si", 0.4992, 0.833, 0.5548], ["Si", 0.5003, 0.334, 0.5546], ["Si", 0.6667, 0.6666, 0.5543], ["Si", 0.8317, 0.9989, 0.5537], ["Si", 0.6664, 0.1671, 0.5534], ["Si", 0.8329, 0.4996, 0.5537], ["Si", 0.0002, 0.8345, 0.5545], ["Si", 0.9987, 0.3324, 0.554], ["C", 0.1667, 0.5, 0.5402], ["C", 0.3333, 0.8333, 0.5402], ["C", 0.1667, 1.0, 0.5402], ["C", 0.3333, 0.3333, 0.5402], ["C", 0.5, 0.6667, 0.5402], ["C", 0.5, 0.1667, 0.5402], ["C", 0.6667, 0.5, 0.5402], ["C", 0.8333, 0.8333, 0.5402], ["C", 0.6667, 1.0, 0.5402], ["C", 0.8333, 0.3333, 0.5402], ["C", 0.0, 0.6667, 0.5402], ["C", 0.0, 0.1667, 0.5402], ["Si", 0.1667, 0.5, 0.498], ["Si", 0.3333, 0.8333, 0.498], ["Si", 0.1667, 1.0, 0.498], ["Si", 0.3333, 0.3333, 0.498], ["Si", 0.5, 0.6667, 0.498], ["Si", 0.5, 0.1667, 0.498], ["Si", 0.6667, 0.5, 0.498], ["Si", 0.8333, 0.8333, 0.498], ["Si", 0.6667, 1.0, 0.498], ["Si", 0.8333, 0.3333, 0.498], ["Si", 0.0, 0.6667, 0.498], ["Si", 0.0, 0.1667, 0.498], ["C", 0.1667, 0.6667, 0.484], ["C", 0.3333, 0.0, 0.484], ["C", 0.1667, 0.1667, 0.484], ["C", 0.3333, 0.5, 0.484], ["C", 0.5, 0.8333, 0.484], ["C", 0.5, 0.3333, 0.484], ["C", 0.6667, 0.6667, 0.484], ["C", 0.8333, 0.0, 0.484], ["C", 0.6667, 0.1667, 0.484], ["C", 0.8333, 0.5, 0.484], ["C", 0.0, 0.8333, 0.484], ["C", 0.0, 0.3333, 0.484], ["Si", 0.1667, 0.6667, 0.4419], ["Si", 0.3333, 0.0, 0.4419], ["Si", 0.1667, 0.1667, 0.4419], ["Si", 0.3333, 0.5, 0.4419], ["Si", 0.5, 0.8333, 0.4419], ["Si", 0.5, 0.3333, 0.4419], ["Si", 0.6667, 0.6667, 0.4419], ["Si", 0.8333, 0.0, 0.4419], ["Si", 0.6667, 0.1667, 0.4419], ["Si", 0.8333, 0.5, 0.4419], ["Si", 0.0, 0.8333, 0.4419], ["Si", 0.0, 0.3333, 0.4419], ["C", 1.0, 0.5, 0.4281], ["C", 0.1667, 0.8333, 0.4281], ["C", 0.0, 0.0, 0.4281], ["C", 0.1667, 0.3333, 0.4281], ["C", 0.3333, 0.6667, 0.4281], ["C", 0.3333, 0.1667, 0.4281], ["C", 0.5, 0.5, 0.4281], ["C", 0.6667, 0.8333, 0.4281], ["C", 0.5, 1.0, 0.4281], ["C", 0.6667, 0.3333, 0.4281], ["C", 0.8333, 0.6667, 0.4281], ["C", 0.8333, 0.1667, 0.4281], ["Si", 1.0, 0.5, 0.3859], ["Si", 0.1667, 0.8333, 0.3859], ["Si", 0.0, 0.0, 0.3859], ["Si", 0.1667, 0.3333, 0.3859], ["Si", 0.3333, 0.6667, 0.3859], ["Si", 0.3333, 0.1667, 0.3859], ["Si", 0.5, 0.5, 0.3859], ["Si", 0.6667, 0.8333, 0.3859], ["Si", 0.5, 1.0, 0.3859], ["Si", 0.6667, 0.3333, 0.3859], ["Si", 0.8333, 0.6667, 0.3859], ["Si", 0.8333, 0.1667, 0.3859], ["C", 0.1667, 0.6667, 0.3719], ["C", 0.3333, 0.0, 0.3719], ["C", 0.1667, 0.1667, 0.3719], ["C", 0.3333, 0.5, 0.3719], ["C", 0.5, 0.8333, 0.3719], ["C", 0.5, 0.3333, 0.3719], ["C", 0.6667, 0.6667, 0.3719], ["C", 0.8333, 0.0, 0.3719], ["C", 0.6667, 0.1667, 0.3719], ["C", 0.8333, 0.5, 0.3719], ["C", 0.0, 0.8333, 0.3719], ["C", 0.0, 0.3333, 0.3719], ["H", 0.1667, 0.6667, 0.348], ["H", 0.3333, 0.0, 0.348], ["H", 0.1667, 0.1667, 0.348], ["H", 0.3333, 0.5, 0.348], ["H", 0.5, 0.8333, 0.348], ["H", 0.5, 0.3333, 0.348], ["H", 0.6667, 0.6667, 0.348], ["H", 0.8333, 0.0, 0.348], ["H", 0.6667, 0.1667, 0.348], ["H", 0.8333, 0.5, 0.348], ["H", 0.0, 0.8333, 0.348], ["H", 0.0, 0.3333, 0.348], ["Si", 0.0032, 0.4998, 0.0008], ["Si", 0.1713, 0.8344, 0.002], ["Si", 0.0017, 0.9929, 0.9981], ["Si", 0.1649, 0.3298, 0.0007], ["Si", 0.3403, 0.6693, 0.0012], ["Si", 0.3382, 0.1643, 0.9995], ["Si", 0.4963, 0.4909, 0.9994], ["Si", 0.6678, 0.8354, 0.9991], ["Si", 0.4997, 0.9995, 0.0012], ["Si", 0.6734, 0.3375, 0.0], ["Si", 0.8395, 0.6649, 0.9997], ["Si", 0.8349, 0.1652, 0.9994], ["C", 0.171, 0.6664, 0.0141], ["C", 0.336, 0.0, 0.0153], ["C", 0.1689, 0.1633, 0.0128], ["C", 0.3333, 0.4982, 0.0138], ["C", 0.5043, 0.8355, 0.0151], ["C", 0.5032, 0.3305, 0.014], ["C", 0.6678, 0.6649, 0.0114], ["C", 0.8368, 0.9988, 0.0128], ["C", 0.6685, 0.1666, 0.013], ["C", 0.8373, 0.5006, 0.015], ["C", 0.0022, 0.8311, 0.0147], ["C", 0.9998, 0.3319, 0.0144], ["Si", 0.1672, 0.6664, 0.0562], ["Si", 0.3338, 0.0003, 0.0566], ["Si", 0.1668, 0.1654, 0.0554], ["Si", 0.3331, 0.4995, 0.0559], ["Si", 0.5009, 0.8339, 0.0565], ["Si", 0.5004, 0.3325, 0.0559], ["Si", 0.6669, 0.6664, 0.055], ["Si", 0.8341, 0.9997, 0.0554], ["Si", 0.667, 0.1667, 0.0557], ["Si", 0.8339, 0.5002, 0.0564], ["Si", 0.0, 0.833, 0.0562], ["Si", 0.9995, 0.3329, 0.0561], ["C", 0.1667, 0.5, 0.07], ["C", 0.3333, 0.8333, 0.07], ["C", 0.1667, 1.0, 0.07], ["C", 0.3333, 0.3333, 0.07], ["C", 0.5, 0.6667, 0.07], ["C", 0.5, 0.1667, 0.07], ["C", 0.6667, 0.5, 0.07], ["C", 0.8333, 0.8333, 0.07], ["C", 0.6667, 1.0, 0.07], ["C", 0.8333, 0.3333, 0.07], ["C", 0.0, 0.6667, 0.07], ["C", 0.0, 0.1667, 0.07], ["Si", 0.1667, 0.5, 0.1121], ["Si", 0.3333, 0.8333, 0.1121], ["Si", 0.1667, 1.0, 0.1121], ["Si", 0.3333, 0.3333, 0.1121], ["Si", 0.5, 0.6667, 0.1121], ["Si", 0.5, 0.1667, 0.1121], ["Si", 0.6667, 0.5, 0.1121], ["Si", 0.8333, 0.8333, 0.1121], ["Si", 0.6667, 1.0, 0.1121], ["Si", 0.8333, 0.3333, 0.1121], ["Si", 0.0, 0.6667, 0.1121], ["Si", 0.0, 0.1667, 0.1121], ["C", 0.1667, 0.6667, 0.1262], ["C", 0.3333, 0.0, 0.1262], ["C", 0.1667, 0.1667, 0.1262], ["C", 0.3333, 0.5, 0.1262], ["C", 0.5, 0.8333, 0.1262], ["C", 0.5, 0.3333, 0.1262], ["C", 0.6667, 0.6667, 0.1262], ["C", 0.8333, 0.0, 0.1262], ["C", 0.6667, 0.1667, 0.1262], ["C", 0.8333, 0.5, 0.1262], ["C", 0.0, 0.8333, 0.1262], ["C", 0.0, 0.3333, 0.1262], ["Si", 0.1667, 0.6667, 0.1682], ["Si", 0.3333, 0.0, 0.1682], ["Si", 0.1667, 0.1667, 0.1682], ["Si", 0.3333, 0.5, 0.1682], ["Si", 0.5, 0.8333, 0.1682], ["Si", 0.5, 0.3333, 0.1682], ["Si", 0.6667, 0.6667, 0.1682], ["Si", 0.8333, 0.0, 0.1682], ["Si", 0.6667, 0.1667, 0.1682], ["Si", 0.8333, 0.5, 0.1682], ["Si", 0.0, 0.8333, 0.1682], ["Si", 0.0, 0.3333, 0.1682], ["C", 1.0, 0.5, 0.1821], ["C", 0.1667, 0.8333, 0.1821], ["C", 0.0, 0.0, 0.1821], ["C", 0.1667, 0.3333, 0.1821], ["C", 0.3333, 0.6667, 0.1821], ["C", 0.3333, 0.1667, 0.1821], ["C", 0.5, 0.5, 0.1821], ["C", 0.6667, 0.8333, 0.1821], ["C", 0.5, 1.0, 0.1821], ["C", 0.6667, 0.3333, 0.1821], ["C", 0.8333, 0.6667, 0.1821], ["C", 0.8333, 0.1667, 0.1821], ["Si", 1.0, 0.5, 0.2242], ["Si", 0.1667, 0.8333, 0.2242], ["Si", 0.0, 0.0, 0.2242], ["Si", 0.1667, 0.3333, 0.2242], ["Si", 0.3333, 0.6667, 0.2242], ["Si", 0.3333, 0.1667, 0.2242], ["Si", 0.5, 0.5, 0.2242], ["Si", 0.6667, 0.8333, 0.2242], ["Si", 0.5, 1.0, 0.2242], ["Si", 0.6667, 0.3333, 0.2242], ["Si", 0.8333, 0.6667, 0.2242], ["Si", 0.8333, 0.1667, 0.2242], ["C", 0.1667, 0.6667, 0.2383], ["C", 0.3333, 0.0, 0.2383], ["C", 0.1667, 0.1667, 0.2383], ["C", 0.3333, 0.5, 0.2383], ["C", 0.5, 0.8333, 0.2383], ["C", 0.5, 0.3333, 0.2383], ["C", 0.6667, 0.6667, 0.2383], ["C", 0.8333, 0.0, 0.2383], ["C", 0.6667, 0.1667, 0.2383], ["C", 0.8333, 0.5, 0.2383], ["C", 0.0, 0.8333, 0.2383], ["C", 0.0, 0.3333, 0.2383], ["H", 0.1667, 0.6667, 0.2621], ["H", 0.3333, 0.0, 0.2621], ["H", 0.1667, 0.1667, 0.2621], ["H", 0.3333, 0.5, 0.2621], ["H", 0.5, 0.8333, 0.2621], ["H", 0.5, 0.3333, 0.2621], ["H", 0.6667, 0.6667, 0.2621], ["H", 0.8333, 0.0, 0.2621], ["H", 0.6667, 0.1667, 0.2621], ["H", 0.8333, 0.5, 0.2621], ["H", 0.0, 0.8333, 0.2621], ["H", 0.0, 0.3333, 0.2621], ["O", 0.5104, 0.3936, 0.8989], ["O", 0.9862, 0.4838, 0.6464], ["Be", 0.3627, 0.7158, 0.8114], ["O", 0.9384, 0.2174, 0.8389], ["O", 0.8474, 0.6472, 0.6453], ["La", 0.4223, 0.3236, 0.7736], ["Be", 0.6815, 0.5081, 0.8079], ["O", 0.8769, 0.2386, 0.7341], ["O", 0.801, 0.4577, 0.7948], ["O", 0.6575, 0.1465, 0.6948], ["Be", 0.1731, 0.9353, 0.9038], ["O", 0.999, 0.0202, 0.7416], ["O", 0.1799, 0.8496, 0.9652], ["O", 0.5472, 0.3564, 0.8216], ["Be", 0.3351, 0.9745, 0.8018], ["La", 0.5504, 0.964, 0.7685], ["Be", 0.9017, 0.9622, 0.7692], ["Be", 0.8015, 0.9904, 0.661], ["O", 0.0005, 0.5065, 0.9642], ["O", 0.3224, 0.1539, 0.6454], ["O", 0.3029, 0.6655, 0.6485], ["O", 0.6476, 0.8451, 0.9626], ["O", 0.099, 0.5694, 0.7577], ["O", 0.0455, 0.8006, 0.9176], ["O", 0.1914, 0.6395, 0.8763], ["O", 0.0796, 0.7672, 0.8492], ["Be", 0.0114, 0.8229, 0.9509], ["O", 0.2323, 0.8561, 0.7747], ["La", 0.2585, 0.263, 0.9225], ["O", 0.9245, 0.8357, 0.6964], ["La", 0.157, 0.8989, 0.7254], ["O", 0.3776, 0.7024, 0.7744], ["La", 0.0953, 0.1216, 0.8359], ["O", 0.111, 0.1499, 0.6955], ["Be", 0.8356, 0.4895, 0.6594], ["O", 0.9735, 0.0284, 0.6458], ["La", 0.3033, 0.6315, 0.719], ["O", 0.702, 0.3641, 0.9639], ["O", 0.4779, 0.1297, 0.7878], ["La", 0.4247, 0.3011, 0.6927], ["O", 0.5854, 0.4157, 0.7304], ["Be", 0.1079, 0.6327, 0.8464], ["O", 0.9434, 0.4878, 0.8453], ["La", 0.4295, 0.4524, 0.8516], ["Be", 0.3326, 0.9957, 0.9508], ["Be", 0.144, 0.174, 0.7319], ["O", 0.2892, 0.1688, 0.7358], ["La", 0.0841, 0.3911, 0.7908], ["O", 0.7325, 0.7602, 0.8953], ["O", 0.6931, 0.3323, 0.6469], ["La", 0.6194, 0.2586, 0.9168], ["O", 0.1416, 0.0053, 0.8773], ["O", 0.4605, 0.9008, 0.7232], ["La", 0.9855, 0.7214, 0.7987], ["La", 0.7786, 0.9843, 0.9126], ["O", 0.4459, 0.6758, 0.8365], ["O", 0.255, 0.0187, 0.8251], ["O", 0.3647, 0.6954, 0.9648], ["Be", 0.497, 0.0256, 0.7019], ["O", 0.5022, 0.0387, 0.6449], ["O", 0.2122, 0.303, 0.8708], ["O", 0.82, 0.0179, 0.6952], ["La", 0.8668, 0.6516, 0.882], ["Be", 0.5598, 0.6649, 0.6655], ["La", 0.6914, 0.7982, 0.8185], ["Be", 0.5013, 0.8524, 0.9519], ["Be", 0.9494, 0.9942, 0.7059], ["O", 0.7887, 0.1304, 0.6453], ["O", 0.3461, 0.1456, 0.963], ["O", 0.3294, 0.9916, 0.9152], ["O", 0.4223, 0.8916, 0.8156], ["O", 0.7597, 0.6328, 0.8334], ["O", 0.5023, 0.8388, 0.9165], ["La", 0.024, 0.3693, 0.8813], ["Be", 0.0393, 0.317, 0.7231], ["O", 0.8695, 0.6644, 0.9631], ["O", 0.48, 0.9856, 0.9639], ["O", 0.5185, 0.6373, 0.6984], ["O", 0.75, 0.1786, 0.888], ["O", 0.0059, 0.1945, 0.9171], ["La", 0.8436, 0.4526, 0.7365], ["Be", 0.7628, 0.1407, 0.8509], ["O", 0.9463, 0.9319, 0.8003], ["O", 0.2532, 0.3366, 0.8085], ["O", 0.9973, 0.9625, 0.962], ["O", 0.7329, 0.8952, 0.7675], ["Be", 0.8559, 0.5021, 0.9506], ["O", 0.8406, 0.5469, 0.6915], ["Be", 0.6631, 0.1635, 0.6595], ["O", 0.843, 0.1667, 0.9628], ["Be", 0.7855, 0.1307, 0.7085], ["O", 0.135, 0.3219, 0.6472], ["O", 0.6889, 0.9648, 0.8537], ["O", 0.2084, 0.86, 0.6456], ["Be", 0.2225, 0.7404, 0.6636], ["O", 0.6179, 0.5771, 0.7841], ["O", 0.16, 0.3267, 0.7445], ["Be", 0.815, 0.3882, 0.825], ["Be", 0.1731, 0.9285, 0.8515], ["La", 0.1905, 0.6605, 0.9284], ["O", 0.0821, 0.4217, 0.697], ["La", 0.5279, 0.619, 0.9267], ["Be", 0.0738, 0.4193, 0.6641], ["O", 0.3734, 0.0519, 0.6917], ["O", 0.5078, 0.5196, 0.6476], ["O", 0.1423, 0.3144, 0.9647], ["O", 0.2862, 0.4983, 0.9146], ["Be", 0.8852, 0.7004, 0.6788], ["Be", 0.5695, 0.2242, 0.8148], ["Be", 0.0853, 0.1678, 0.6635], ["La", 0.4436, 0.8678, 0.8669], ["Be", 0.2228, 0.6994, 0.777], ["O", 0.9143, 0.6965, 0.7497], ["Be", 0.3466, 0.0241, 0.6577], ["Be", 0.9941, 0.2338, 0.9493], ["O", 0.1843, 0.6321, 0.8135], ["La", 0.6998, 0.6889, 0.7353], ["O", 0.8536, 0.4738, 0.9154], ["O", 0.4733, 0.462, 0.964], ["O", 0.1848, 0.7304, 0.6959], ["O", 0.6698, 0.8251, 0.648], ["O", 0.6981, 0.2231, 0.8302]]}, "definitions": "The barrier for holes is the channel's valence edge less the insulator's, and that for electrons is the insulator's conduction edge less the channel's. By our own rule, the glass's valence edge passes over one filled level for every 20 anions, which in oxides usually puts it 0.2 to 0.7 eV under the highest, and with nitrogen can put it further. Its conduction edge passes over up to as many empty levels that are spread over fewer than ten atoms.", "run_times": ["r²SCAN and HSE06 on the channel's crystal (8 atoms): 8 s on 16 vCPUs (Intel Xeon).", "melt, quench and vibrations of the glass with PET-MAD, 6 runs (121 atoms): 1,888 to 3,531 s each on 4 vCPUs (AMD EPYC, Intel Xeon).", "r²SCAN relaxation of the glass in the DFT code, 6 runs (121 atoms): 125 to 384 s each on 16 vCPUs (AMD EPYC, Intel Xeon).", "levels of the glass in the DFT code, once with HSE06 and twice with dielectric-dependent PBE0, 6 runs (121 atoms): 211 to 753 s each on 16 vCPUs (AMD EPYC, Intel Xeon).", "melt and quench of the insulator on the channel with PET-MAD, 10 runs (290 atoms): 890 to 1,743 s each on 16 vCPUs (AMD EPYC, Intel Xeon).", "r²SCAN relaxation of the stack in the DFT code, 10 runs (386 atoms): 164 to 440 s each on 16 vCPUs (AMD EPYC, Intel Xeon)."]}